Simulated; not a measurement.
{"material": "amorphous SiO₂/largely crystalline HfO₂ with an oxide layer of 50% Dy and 50% In, at 3.6×10¹⁴ cations/cm²", "family": "thinner and thicker dipole layers between amorphous silica and largely crystalline hafnia", "design": {"dopant": "Dy", "codopant": "In", "share": 50, "cations": 4}, "added_cations_1e14_per_cm2": {"Dy": 1.81, "In": 1.81}, "method": "Learned potentials made this structure. NEP89 quenched the two films, and PET-MAD relaxed them, and then, with every mass set to 25 u, melted the middle of the stack at 5000 K, held it at 3200 K for 4.5 ps, cooled it to 1400 K in 9 ps and then to 100 K, and relaxed it. r²SCAN in our DFT code at 500 eV (PAW, Γ point, dipole correction) then relaxed it for up to 12 steps, towards 0.12 eV/Å. Atoms tagged 0 stayed where the potentials put them, and those tagged 2 moved as one body. The undoped stacks' and crystalline oxides' values were calculated beforehand in our DFT code, with the same PAW files. A threshold shift is the vacuum step of a blank, which is the same stack with a layer of HfO₂, less this stack's. The learned potential is poor for open 4f shells, so it melted Y in place of Dy, and only the DFT relaxation tells the two apart. There Dy is trivalent, with its 4f electrons held in the core, so their levels are left out of the gap. The blank's layer has as many cations as this one. What HSE06 adds to the blank is taken from a blank with eight. No cell was tested for whether bonds still join the silica to the hafnia.", "check_against_measurements": "At this dose the method failed its check. With La, Al and Y, mean shifts from the blank were 0.165 V off, where predicting no shift gives 0.166, though the three came out in the measured order. From the stack with no layer, which wasn't the check's zero, they were 0.05 V off. The measured values were interpolated or scaled from other doses, and the other elements and quantities are unchecked at this one. Measured with Dy alone, in other stacks: about −0.25 V from a 1 nm cap, of which an unknown share reached the interface (Van Elshocht et al., Journal of Vacuum Science and Technology B 27, 209, 2009). No measured shift was compared for In.", "limits": "There is no silicon channel, gate metal or fixed charge, and the layer was put at the interface by hand. The potentials have no explicit long-range electrostatics. PET-MAD's energies favour large dipoles more than r²SCAN's do, so it probably exaggerates differences between layers. The slab's free faces can set its gap. The melt's height is fixed by an assumed volume for each oxide, which the added thickness mostly repeats.", "note": "This is one small glass. Its step scatters from glass to glass by 0.6 to 1.2 V, depending on the layer, so only the mean of many is a prediction. A state's shares are as our DFT code divides it among the atoms, and another division would give other shares.", "caution": "Some of these results are doubtful; see the notes after them.", "zero_of_the_shifts": "The blank only adds HfO₂ to HfO₂, which should shift nothing, yet its vacuum step lies 0.21 ± 0.05 V from that of the stack with no layer, for an unknown cause. So the zero of these shifts is unsure by about that much, and those from the blank were mostly more negative than the measured ones. This layer's mean shift is negative from the blank and positive from the stack with no layer, so the calculation doesn't show which way it moves a threshold.", "threshold_shift_of_all_cells_V": {"mean": -0.118, "standard_error": 0.064, "cells": 128, "mean_from_the_stack_with_no_layer": 0.095}, "r2SCAN": {"vacuum_step_hafnia_less_silica_eV": -1.249, "slab_gap_eV": 3.472, "highest_filled_state_shares": {"O": 0.95, "Si": 0.02, "Hf": 0.02, "Dy": 0.01, "In": 0.0}, "lowest_empty_state_shares": {"O": 0.53, "Si": 0.05, "Hf": 0.1, "Dy": 0.01, "In": 0.31}, "threshold_shift_V": 0.735, "largest_force_left_eV_per_angstrom": 0.103, "dopants": {"Dy": {"effective_coordination_number": 5.56, "oxygen_bond_angstrom": 2.27, "share_of_its_oxygens_on_Si": 0.42, "share_of_its_oxygens_on_Hf": 0.67}, "In": {"effective_coordination_number": 4.45, "oxygen_bond_angstrom": 2.101, "share_of_its_oxygens_on_Si": 0.5, "share_of_its_oxygens_on_Hf": 0.6}}, "Si_O_Si_bridges": 43, "oxygens_on_one_Si": 9, "O_O_bonds": 0}, "structure_from_the_learned_potentials": {"cell_angstrom": [10.5, 10.5, 27.0], "elements": "O O O Si O O Si O O Si Si Si O O Si Si O Si O Si O Si Si Si O O Si O Si O O O Si Si O O Si O O Si O O Si O O O O O O O O O O Si O Si Si O O Si O O O O O O O O Si O O O O Hf Hf O O O O O O O O Hf Hf O O Hf O O O Hf O O O O Hf Hf O O O O Hf O Hf O O O Hf O Hf Hf O O O O O Hf Hf Hf O O O Hf Hf O O Hf O Hf O O O Hf O Hf O O O O Hf O Hf O Dy O Dy O In In O O O O", "tags": "0110111100111100010000100000110111010111101111010000110011100111100010102121122122212112121111111122221112222122121112211221221112222211211222111111111111", "positions_angstrom": [[9.99, 1.163, 5.358], [6.923, 9.702, 13.11], [3.936, 8.517, 13.148], [6.334, 0.602, 7.148], [10.203, 8.138, 9.26], [7.85, 5.212, 13.141], [7.639, 1.38, 9.618], [0.693, 9.041, 11.266], [8.33, 4.993, 7.851], [7.31, 4.896, 9.115], [10.465, 2.06, 9.331], [4.438, 8.729, 9.855], [8.447, 8.793, 11.154], [10.295, 3.597, 9.905], [10.016, 8.405, 7.739], [2.273, 7.023, 6.968], [2.165, 5.665, 6.07], [6.766, 5.525, 12.065], [5.89, 4.426, 8.434], [10.462, 2.546, 6.148], [2.137, 4.033, 8.14], [7.879, 7.685, 5.925], [3.949, 4.566, 11.956], [8.198, 4.75, 6.234], [9.816, 9.944, 7.238], [5.176, 10.099, 6.596], [4.969, 8.501, 6.818], [7.59, 0.715, 6.13], [3.083, 2.641, 14.279], [7.31, 5.686, 10.473], [8.616, 7.689, 7.363], [5.555, 4.423, 12.048], [0.02, 4.873, 10.999], [9.885, 8.073, 10.813], [2.608, 6.528, 8.493], [7.495, 3.008, 9.53], [9.007, 10.452, 5.913], [0.147, 3.626, 16.129], [3.636, 4.522, 10.357], [7.086, 9.68, 11.494], [2.144, 0.405, 12.184], [3.49, 7.952, 6.374], [4.515, 7.352, 12.217], [9.842, 6.473, 11.224], [9.217, 1.083, 9.614], [3.163, 3.562, 12.95], [8.546, 9.016, 5.161], [10.443, 4.085, 12.349], [6.987, 0.029, 8.513], [0.841, 7.789, 7.018], [8.214, 6.169, 5.391], [1.482, 3.083, 5.787], [4.029, 7.397, 10.679], [1.106, 0.426, 13.455], [6.249, 7.796, 6.08], [5.566, 3.624, 7.036], [2.495, 5.123, 9.326], [6.063, 6.968, 12.388], [1.173, 1.039, 9.865], [2.477, 4.132, 6.555], [10.492, 2.224, 7.73], [7.198, 0.753, 11.058], [5.7, 9.232, 10.757], [3.097, 9.697, 9.955], [3.591, 6.035, 12.684], [5.664, 2.043, 7.348], [4.088, 3.887, 6.407], [4.992, 8.235, 8.407], [1.737, 10.264, 10.728], [6.736, 4.058, 5.987], [1.396, 5.47, 10.428], [9.41, 3.754, 5.804], [3.665, 0.311, 19.825], [9.16, 0.322, 17.7], [2.252, 5.568, 20.31], [5.078, 5.564, 17.928], [2.551, 9.045, 18.197], [8.873, 2.069, 21.789], [8.875, 9.065, 21.79], [8.154, 4.336, 16.08], [1.137, 0.318, 20.024], [6.388, 3.82, 20.025], [0.815, 9.069, 21.836], [6.641, 5.603, 16.584], [10.169, 0.318, 21.417], [5.562, 3.831, 16.155], [3.069, 6.094, 15.802], [2.253, 9.068, 20.31], [5.491, 0.075, 16.042], [8.874, 5.57, 21.792], [10.322, 9.16, 17.984], [9.179, 3.824, 17.725], [7.718, 2.062, 17.839], [10.314, 5.515, 17.879], [5.544, 7.257, 16.05], [4.309, 1.602, 14.267], [3.869, 7.21, 17.435], [6.482, 2.034, 16.179], [8.916, 7.312, 19.832], [3.623, 9.066, 21.783], [8.917, 0.314, 19.834], [0.815, 2.069, 21.838], [1.359, 9.306, 16.544], [7.723, 2.25, 14.608], [1.26, 5.39, 16.37], [6.389, 0.32, 20.024], [3.664, 3.815, 19.826], [1.136, 3.818, 20.022], [4.917, 7.318, 21.411], [7.777, 5.54, 18.252], [7.505, 9.069, 20.317], [2.251, 2.069, 20.309], [7.808, 9.103, 18.234], [6.063, 2.068, 21.838], [2.534, 5.441, 18.122], [2.835, 3.368, 15.78], [10.259, 2.05, 18.061], [4.916, 0.317, 21.41], [10.169, 3.818, 21.416], [1.273, 2.007, 16.634], [4.995, 1.977, 17.791], [1.138, 7.317, 20.024], [6.39, 7.32, 20.026], [4.001, 3.806, 17.66], [4.917, 3.818, 21.411], [6.063, 5.568, 21.839], [8.058, 7.311, 16.307], [6.664, 8.883, 16.608], [0.675, 5.677, 14.479], [7.503, 2.069, 20.316], [3.622, 2.066, 21.78], [3.624, 5.569, 21.781], [0.816, 5.567, 21.836], [10.169, 7.317, 21.416], [2.715, 0.481, 16.38], [9.403, 7.337, 17.779], [3.666, 7.314, 19.825], [8.018, 10.383, 16.018], [0.667, 7.409, 16.396], [8.914, 3.816, 19.834], [7.504, 5.569, 20.318], [6.063, 9.07, 21.838], [4.099, 0.156, 17.802], [2.468, 2.309, 18.206], [2.19, 7.227, 14.161], [10.082, 0.642, 13.096], [9.39, 4.159, 14.148], [1.488, 9.572, 14.305], [8.306, 0.411, 13.978], [3.963, 10.082, 14.544], [0.102, 0.411, 16.181], [1.632, 1.798, 14.291], [5.127, 8.912, 17.964], [3.208, 8.525, 15.814]]}, "structure_after_r2SCAN": {"cell_angstrom": [10.5, 10.5, 27.0], "elements": "O O O Si O O Si O O Si Si Si O O Si Si O Si O Si O Si Si Si O O Si O Si O O O Si Si O O Si O O Si O O Si O O O O O O O O O O Si O Si Si O O Si O O O O O O O O Si O O O O Hf Hf O O O O O O O O Hf Hf O O Hf O O O Hf O O O O Hf Hf O O O O Hf O Hf O O O Hf O Hf Hf O O O O O Hf Hf Hf O O O Hf Hf O O Hf O Hf O O O Hf O Hf O O O O Hf O Hf O Dy O Dy O In In O O O O", "tags": "0110111100111100010000100000110111010111101111010000110011100111100010102121122122212112121111111122221112222122121112211221221112222211211222111111111111", "positions_angstrom": [[9.99, 1.163, 5.358], [6.922, 9.702, 13.115], [3.977, 8.487, 13.146], [6.334, 0.602, 7.148], [10.19, 8.139, 9.259], [7.864, 5.161, 13.156], [7.64, 1.371, 9.618], [0.714, 9.031, 11.251], [8.33, 4.993, 7.851], [7.31, 4.896, 9.115], [10.47, 2.058, 9.334], [4.453, 8.725, 9.861], [8.463, 8.786, 11.172], [10.29, 3.597, 9.901], [10.016, 8.405, 7.739], [2.273, 7.023, 6.968], [2.165, 5.665, 6.07], [6.791, 5.493, 12.071], [5.89, 4.426, 8.434], [10.462, 2.546, 6.148], [2.137, 4.033, 8.14], [7.879, 7.685, 5.925], [3.97, 4.538, 11.949], [8.198, 4.75, 6.234], [9.816, 9.944, 7.238], [5.176, 10.099, 6.596], [4.969, 8.501, 6.818], [7.59, 0.715, 6.13], [3.137, 2.605, 14.272], [7.339, 5.661, 10.484], [8.616, 7.689, 7.363], [5.576, 4.398, 12.039], [0.037, 4.872, 10.992], [9.898, 8.068, 10.817], [2.608, 6.528, 8.493], [7.493, 2.998, 9.519], [9.007, 10.452, 5.913], [0.209, 3.597, 16.134], [3.635, 4.507, 10.353], [7.099, 9.673, 11.501], [2.178, 0.382, 12.173], [3.49, 7.952, 6.374], [4.542, 7.322, 12.212], [9.854, 6.465, 11.216], [9.222, 1.08, 9.605], [3.199, 3.516, 12.936], [8.546, 9.016, 5.161], [10.49, 4.082, 12.341], [6.987, 0.029, 8.513], [0.841, 7.789, 7.018], [8.214, 6.169, 5.391], [1.482, 3.083, 5.787], [4.054, 7.384, 10.675], [1.159, 0.39, 13.455], [6.249, 7.796, 6.08], [5.566, 3.624, 7.036], [2.505, 5.121, 9.322], [6.09, 6.937, 12.386], [1.184, 1.041, 9.866], [2.477, 4.132, 6.555], [10.492, 2.224, 7.73], [7.206, 0.746, 11.061], [5.722, 9.215, 10.757], [3.11, 9.69, 9.942], [3.617, 6.006, 12.674], [5.664, 2.043, 7.348], [4.088, 3.887, 6.407], [4.992, 8.235, 8.407], [1.752, 10.256, 10.719], [6.736, 4.058, 5.987], [1.402, 5.473, 10.414], [9.41, 3.754, 5.804], [3.748, 0.274, 19.823], [9.234, 0.29, 17.694], [2.335, 5.531, 20.308], [5.15, 5.536, 17.927], [2.638, 9.011, 18.193], [8.956, 2.033, 21.787], [8.958, 9.028, 21.788], [8.208, 4.286, 16.087], [1.22, 0.282, 20.022], [6.471, 3.783, 20.023], [0.898, 9.032, 21.834], [6.71, 5.569, 16.589], [10.252, 0.281, 21.414], [5.614, 3.81, 16.149], [3.118, 6.071, 15.786], [2.336, 9.031, 20.308], [5.576, 0.053, 16.038], [8.957, 5.533, 21.79], [10.411, 9.134, 17.996], [9.25, 3.788, 17.727], [7.798, 2.023, 17.812], [10.379, 5.491, 17.882], [5.614, 7.219, 16.042], [4.373, 1.581, 14.273], [3.947, 7.178, 17.418], [6.542, 2.028, 16.161], [8.999, 7.276, 19.83], [3.706, 9.029, 21.781], [9.0, 0.277, 19.831], [0.898, 2.032, 21.835], [1.428, 9.276, 16.549], [7.8, 2.213, 14.609], [1.309, 5.369, 16.365], [6.472, 0.284, 20.022], [3.746, 3.778, 19.824], [1.218, 3.781, 20.02], [4.999, 7.281, 21.409], [7.845, 5.493, 18.251], [7.588, 9.032, 20.315], [2.334, 2.032, 20.307], [7.887, 9.065, 18.224], [6.146, 2.032, 21.836], [2.607, 5.407, 18.109], [2.901, 3.336, 15.764], [10.341, 2.016, 18.072], [4.999, 0.28, 21.408], [10.252, 3.781, 21.414], [1.342, 1.978, 16.636], [5.074, 1.948, 17.783], [1.221, 7.281, 20.021], [6.473, 7.283, 20.024], [4.078, 3.772, 17.662], [4.999, 3.781, 21.408], [6.146, 5.531, 21.836], [8.143, 7.264, 16.313], [6.744, 8.839, 16.594], [0.712, 5.649, 14.485], [7.586, 2.033, 20.314], [3.704, 2.03, 21.778], [3.706, 5.533, 21.779], [0.899, 5.53, 21.834], [10.252, 7.28, 21.413], [2.793, 0.445, 16.381], [9.485, 7.318, 17.781], [3.748, 7.277, 19.823], [8.118, 10.307, 15.998], [0.726, 7.387, 16.375], [8.997, 3.78, 19.831], [7.587, 5.532, 20.316], [6.146, 9.034, 21.835], [4.179, 0.122, 17.802], [2.548, 2.276, 18.2], [2.233, 7.212, 14.169], [10.135, 0.613, 13.091], [9.445, 4.136, 14.155], [1.546, 9.543, 14.305], [8.36, 0.367, 13.976], [4.047, 10.05, 14.547], [0.177, 0.384, 16.191], [1.689, 1.756, 14.295], [5.209, 8.881, 17.947], [3.277, 8.5, 15.807]]}, "notes_on_the_results": {"known_limit": "Where our DFT code holds a lanthanide's 4f shell in the core, it uses pslibrary's PAW files with an added f projector. That projector was set by agreement with VASP, so a repeat in VASP isn't wholly independent. "}, "run_times": ["melt and quench of 2 cells with the learned potential PET-MAD, 64 runs (154 atoms): 1,740 to 5,097 s each on 4 vCPUs (AMD EPYC, Intel Xeon).", "r²SCAN relaxation in our DFT code, 128 runs (154 atoms): 79 to 1,364 s each on 16 vCPUs (AMD EPYC, Intel Xeon).", "HSE06 single point in our DFT code, 4 runs (154 atoms): 399 to 471 s each on 16 vCPUs (AMD EPYC)."]}